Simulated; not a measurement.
{"formula": "K4Y3NpSe8", "space_group": "R-3m", "property": "magnetic ground state among collinear orders", "method": {"name": "r²SCAN+rVV10", "program": "dft", "known_error": "On compounds of Ce, Yb and the actinides in our tests, it told rightly whether a magnet has a net moment or is an antiferromagnet in 29 of 41, and gave moments to 30 of 43 that have no magnetic order."}, "notes": ["The moments are spins alone, and a site's is that within a sphere whose radius is about 0.4 of its atom's shortest bond.", "The values with spin–orbit coupling rest on a further run, with no atom moved and the spins started along c. All the others leave it out. A small change in an actinide's spin doesn't show that the coupling matters little.", "A partly filled 5f shell has several states in r²SCAN, and a calculation can end in one that is up to 0.1 eV per atom above the lowest, with another gap and another ranking of the magnetic orders.", "The moments on neptunium are the spins alone, without the orbital moment, which opposes the spin and is usually as large or larger. The real moments on neptunium, and their order, may be quite different, or they may vanish.", "r²SCAN puts the filled 5f levels of neptunium too high and the empty ones too low, so the real gap may be much wider than r²SCAN's.", "With spin–orbit coupling a gap in r²SCAN+rVV10 is usually too narrow, so it needn't be nearer the real one than the gap without."], "caution": "Some of these results are doubtful; see the notes after them.", "structure": {"cell": {"a": 8.422, "c": 22.664}, "sites": [["K", "3a", 0, 0, 0], ["K", "9e", 0.5, 0, 0], ["Y", "9d", 0.5, 0, 0.5], ["Np", "3b", 0, 0, 0.5], ["Se", "6c", 0, 0, 0.2359], ["Se", "18h", 0.1637, 0.8363, 0.0968]], "relaxed_in": "r²SCAN+rVV10", "starting_structure": "a calculated one from the Alexandria database"}, "values": {"magnetic_order": "antiferromagnetic", "kind_of_order_is_decided_in_this_method": true, "net_moment_μB_per_formula_unit": 0.0, "site_moments_μB": {"Np": [3.73, -3.73]}, "with_spin_orbit": {"sizes_of_spin_moments_μB": {"Np": 3.58}}, "without_it_on_the_same_k_points": {"sizes_of_spin_moments_μB": {"Np": 3.7}}}, "ground_state": {"method": "r²SCAN+rVV10", "program": "dft", "energy_above_hull_meV_per_atom": 2}, "notes_on_the_results": {"notes": ["By their coarse meshes of k-points, the list's energies can be several meV off.", "Spins are opposed in 2/3 of the Np–Np pairs at 8.42 Å and in 1/3 at 8.98 Å. The spins form alternating (101) layers, 6.9 Å apart. With its spins parallel, the net moment is 4.00 μB per formula unit, which counts the spin outside the spheres too.", "This is the lowest state found from four collinear starts. The list's distances and energies, per Np, are from rougher runs with fewer k-points, on the structure relaxed from parallel spins. With the two compared states relaxed and with the full k-points, this state lies 11.4 meV per Np below parallel spins.", "The ground state's band edges weren't searched for again with spin–orbit coupling, so its gap with that may be too wide."]}}